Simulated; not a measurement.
{"formula": "Ca5Mg4Zn", "space_group": "P4/mmm", "property": "electric field gradients and quadrupole couplings", "method": {"name": "r²SCAN", "program": "dft", "known_error": "In our tests on 74 crystals, 83 quadrupole couplings of various elements lay typically 10% from the measured ones, and within 25% four times in five, though small ones can be far off."}, "notes": ["The gradients are for atoms at rest. Vzz is the tensor's principal value of largest size. A coupling is the size of eQVzz/h, for the isotope's tabulated quadrupole moment Q (Stone, IAEA, INDC(NDS)-0833, 2021). A site's number counts its element's sites in the structure's order."], "caution": "Some of these results are doubtful; see the notes after them.", "structure": {"cell": {"a": 3.854, "c": 20.084}, "sites": [["Ca", "1a", 0, 0, 0], ["Ca", "2g", 0, 0, 0.2065], ["Ca", "2g", 0, 0, 0.4139], ["Mg", "2h", 0.5, 0.5, 0.1032], ["Mg", "2h", 0.5, 0.5, 0.3095], ["Zn", "1d", 0.5, 0.5, 0.5]], "relaxed_in": "r²SCAN", "starting_structure": "a calculated one from the Alexandria database"}, "values": {"sites": {"Ca1": {"Vzz_1e21_V_per_m2": -0.22, "asymmetry": 0.0, "isotope": "43Ca", "quadrupole_coupling_size_MHz": 0.213, "highest_NQR_line_MHz": 0.046}, "Ca2": {"Vzz_1e21_V_per_m2": -0.18, "asymmetry": 0.0, "isotope": "43Ca", "quadrupole_coupling_size_MHz": 0.177, "highest_NQR_line_MHz": 0.038}, "Ca3": {"Vzz_1e21_V_per_m2": 0.42, "asymmetry": 0.0, "isotope": "43Ca", "quadrupole_coupling_size_MHz": 0.418, "highest_NQR_line_MHz": 0.09}, "Mg1": {"Vzz_1e21_V_per_m2": -0.05, "asymmetry": 0.0, "isotope": "25Mg", "quadrupole_coupling_size_MHz": 0.259, "highest_NQR_line_MHz": 0.078}, "Mg2": {"Vzz_1e21_V_per_m2": 0.01}, "Zn": {"Vzz_1e21_V_per_m2": -0.19, "asymmetry": 0.0, "Vzz_axis": "along c", "isotope": "67Zn", "quadrupole_coupling_size_MHz": 0.562, "highest_NQR_line_MHz": 0.168}}}, "ground_state": {"method": "r²SCAN", "program": "dft", "energy_above_hull_meV_per_atom": 26, "magnetic_order": "none"}, "notes_on_the_results": {"notes": ["At Zn, a coarser mesh of k-points changes the gradient by 9%.", "At Ca1, Ca2, Ca3, Mg1 and Mg2, a coarser mesh of k-points may change the gradient by up to a quarter, or by 0.04 × 10²¹ V/m² where it is small.", "At Mg2 the asymmetry comes out as 0.00, and 25Mg's coupling and highest NQR line as 0.052 and 0.016 MHz. Only Vzz is given as a value, and it shows only that the gradient is near zero, since in a metal so small a one may be mostly the k-mesh's noise."]}, "run_times": {"this_property": ["r²SCAN single point with electric field gradients, 2 runs (10 atoms): 8 s (676 k-points) and 14 s (1,350 k-points) on 16 vCPUs (AMD EPYC)."]}}